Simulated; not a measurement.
{"series": "Loss of a proton from Sc(III) with 1 × L, at a net charge of 0", "what_changes": "the ligand L", "about": "These values are gathered from the members' own records, and the series may have further members that aren't given here. A pair of members is compared in the methods that have both. The methods disagree on it if two put it in opposite orders, each by more than any stated margin, and it's otherwise too close to tell if one is within that margin. Signs are counted likewise. A percentage is null where the mean size is within the margin. Agreement between methods doesn't show that they're right.", "quantities": [{"quantity": "pKa, with 12 outer waters", "methods_and_checks": ["Single points in def2-TZVPD and SMD water, with any CCSD(T) in a local approximation (DLPNO) and near its basis limit, on B3LYP-D4's structures and vibrations of the lowest forms that a learned potential proposed, at 25 °C. Any CCSD(T) has ωB97M-V's outer waters. All methods share their arrangements, which scatter by about 6 kJ/mol a solute, so small differences between members may be chance. Against 183 pKa values of complexes and oxoacids that were measured, or follow from measured constants, ωB97M-V's values with 12 outer waters were 1.6 powers of ten off on average (26% of their mean size), with a mean error of −0.3. The other methods' average misses were: PBE0-D3(BJ) 2.2, r²SCAN-D4 2.6, CCSD(T) 2.1 (on 81). Between like-charged cases that differ only in the ion or the ligand, the 1548 changes were off by 55% of their measured mean size, and 90% of the 1221 of a power of ten or more had the right sign. Within one oxidation state, the 563 changes were off by 80% of their measured mean size, and 85% of the 362 of a power of ten or more had the right sign. The check of ωB97M-V, whose marks were 2 powers of ten, 50% and 85%, was missed. "], "members": [{"member": "1-hydroxyethane-1,1-diphosphonate", "note": "[Sc(C₂H₅O₇P₂)(H₂O)₄] ⇌ [Sc(C₂H₅O₇P₂)(OH)(H₂O)₃]⁻ + H⁺.", "ωB97M-V": 2.7, "PBE0-D3(BJ)": 1.3, "r²SCAN-D4": 1.4}, {"member": "citrate", "note": "[Sc(C₆H₅O₇)(H₂O)₄] ⇌ [Sc(C₆H₅O₇)(OH)(H₂O)₃]⁻ + H⁺.", "ωB97M-V": 7.0, "PBE0-D3(BJ)": 8.0, "r²SCAN-D4": 6.8}], "agreement": {"margin": 0.5, "all methods": {"on_each_member's_sign": {"agree": 2, "disagree": 0}, "on_each_pair's_order": {"agree": 1, "disagree": 0}}, "PBE0-D3(BJ) against ωB97M-V": {"on_each_member's_sign": {"agree": 2, "disagree": 0}, "on_each_pair's_order": {"agree": 1, "disagree": 0}, "mean_difference": -0.2, "mean_absolute_difference_as_percent_of_the_mean_size": 24.7, "mean_absolute_difference_in_changes_between_members_as_percent_of_their_mean_size": 55.8}, "r²SCAN-D4 against ωB97M-V": {"on_each_member's_sign": {"agree": 2, "disagree": 0}, "on_each_pair's_order": {"agree": 1, "disagree": 0}, "mean_difference": -0.75, "mean_absolute_difference_as_percent_of_the_mean_size": 15.5, "mean_absolute_difference_in_changes_between_members_as_percent_of_their_mean_size": 25.6}}}, {"quantity": "pKa, with no outer waters", "methods_and_checks": ["Single points in def2-TZVPD and SMD water, with any CCSD(T) in a local approximation (DLPNO) and near its basis limit, on B3LYP-D4's structures and vibrations of the lowest forms that a learned potential proposed, at 25 °C. Each species' form was chosen by ωB97M-V, allowing for outer waters, and so needn't be its lowest without them, or in another method. Against 184 pKa values of complexes and oxoacids that were measured, or follow from measured constants, ωB97M-V's values with no outer waters were 3.7 powers of ten off on average (61% of their mean size), with a mean error of −1.6. The other methods' average misses were: PBE0-D3(BJ) 3.7, r²SCAN-D4 3.6, LC-ωPBE-D3(BJ) 3.8, CCSD(T) 4.3 (on 98). Between like-charged cases that differ only in the ion or the ligand, the 1583 changes were off by 91% of their measured mean size, and 87% of the 1256 of a power of ten or more had the right sign. Within one oxidation state, the 564 changes were off by 118% of their measured mean size, and 85% of the 363 of a power of ten or more had the right sign. The check of ωB97M-V, whose marks were 2 powers of ten, 50% and 85%, was missed. "], "members": [{"member": "1-hydroxyethane-1,1-diphosphonate", "note": "[Sc(C₂H₅O₇P₂)(H₂O)₄] ⇌ [Sc(C₂H₅O₇P₂)(OH)(H₂O)₃]⁻ + H⁺.", "ωB97M-V": 3.3, "PBE0-D3(BJ)": 5.0, "r²SCAN-D4": 4.2, "LC-ωPBE-D3(BJ)": 5.4}, {"member": "citrate", "note": "[Sc(C₆H₅O₇)(H₂O)₄] ⇌ [Sc(C₆H₅O₇)(OH)(H₂O)₃]⁻ + H⁺.", "ωB97M-V": 7.1, "PBE0-D3(BJ)": 10.0, "r²SCAN-D4": 8.7, "LC-ωPBE-D3(BJ)": 10.3}], "agreement": {"margin": 0.5, "all methods": {"on_each_member's_sign": {"agree": 2, "disagree": 0}, "on_each_pair's_order": {"agree": 1, "disagree": 0}}, "PBE0-D3(BJ) against ωB97M-V": {"on_each_member's_sign": {"agree": 2, "disagree": 0}, "on_each_pair's_order": {"agree": 1, "disagree": 0}, "mean_difference": 2.3, "mean_absolute_difference_as_percent_of_the_mean_size": 44.2, "mean_absolute_difference_in_changes_between_members_as_percent_of_their_mean_size": 31.6}, "r²SCAN-D4 against ωB97M-V": {"on_each_member's_sign": {"agree": 2, "disagree": 0}, "on_each_pair's_order": {"agree": 1, "disagree": 0}, "mean_difference": 1.25, "mean_absolute_difference_as_percent_of_the_mean_size": 24.0, "mean_absolute_difference_in_changes_between_members_as_percent_of_their_mean_size": 18.4}, "LC-ωPBE-D3(BJ) against ωB97M-V": {"on_each_member's_sign": {"agree": 2, "disagree": 0}, "on_each_pair's_order": {"agree": 1, "disagree": 0}, "mean_difference": 2.65, "mean_absolute_difference_as_percent_of_the_mean_size": 51.0, "mean_absolute_difference_in_changes_between_members_as_percent_of_their_mean_size": 28.9}}}]}